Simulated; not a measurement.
{"material": "amorphous SiO₂/largely crystalline HfO₂ with an oxide layer of 50% Lu and 50% Ti", "family": "dipole layers between amorphous silica and largely crystalline hafnia", "design": {"dopant": "Lu", "codopant": "Ti", "share": 50}, "added_cations_1e14_per_cm2": {"Lu": 3.63, "Ti": 3.63}, "method": "Learned potentials made this structure. NEP89 quenched the two films, and PET-MAD relaxed them, and then, with every mass set to 25 u, melted the middle of the stack at 5000 K, held it at 3200 K for 4.5 ps, cooled it to 1400 K in 9 ps and then to 100 K, and relaxed it. r²SCAN at 500 eV (PAW, Γ point, dipole correction) then relaxed it for up to 12 steps, towards 0.12 eV/Å. Atoms tagged 0 stayed where the potentials put them, and those tagged 2 moved as one body. The undoped stacks' and crystalline oxides' values were calculated beforehand in the DFT code, with the same PAW files. A threshold shift is the vacuum step of a blank, which is the same stack with a layer of HfO₂, less this stack's.", "check_against_measurements": "This method missed its check: for six elements, differences between mean shifts were 0.32 V off, where 0.25 was allowed and predicting no change gives 0.44. That supports a large change's direction, and not its size. The other quantities are unchecked. No measured shift was compared for Lu. Measured with Ti alone, in other stacks: about +0.25 V for 1 nm of its oxide (Maeng et al., Applied Physics Letters 96, 082905, 2010).", "limits": "There is no silicon channel, gate metal or fixed charge, and the layer was put at the interface by hand. The potentials have no explicit long-range electrostatics. PET-MAD's energies favour large dipoles more than r²SCAN's do, so it probably exaggerates differences between layers. The slab's free faces can set its gap. The melt's height is fixed by an assumed volume for each oxide, which the added thickness mostly repeats.", "note": "This is one small glass. Its step scatters from glass to glass by 0.6 to 1.2 V, depending on the layer, so only the mean of many is a prediction. A state's shares are as the DFT code divides it among the atoms, and another division would give other shares.", "zero_of_the_shifts": "The blank only adds HfO₂ to HfO₂, which should shift nothing, yet its vacuum step lies 0.26 ± 0.05 V from that of the stack with no layer, for an unknown cause. So the zero of these shifts is unsure by about that much, and those from the blank were mostly more negative than the measured ones. This layer's mean shift is negative from the blank and positive from the stack with no layer, so the calculation doesn't show which way it moves a threshold.", "threshold_shift_of_all_cells_V": {"mean": -0.128, "standard_error": 0.069, "cells": 127, "mean_from_the_stack_with_no_layer": 0.135}, "r2SCAN": {"vacuum_step_hafnia_less_silica_eV": -0.395, "slab_gap_eV": 3.038, "highest_filled_state_shares": {"O": 0.95, "Si": 0.0, "Hf": 0.04, "Lu": 0.0, "Ti": 0.0}, "lowest_empty_state_shares": {"O": 0.23, "Si": 0.0, "Hf": 0.07, "Lu": 0.02, "Ti": 0.69}, "threshold_shift_V": -1.189, "largest_force_left_eV_per_angstrom": 0.098, "dopants": {"Lu": {"effective_coordination_number": 4.73, "oxygen_bond_angstrom": 2.184, "share_of_its_oxygens_on_Si": 0.39, "share_of_its_oxygens_on_Hf": 0.44}, "Ti": {"effective_coordination_number": 4.28, "oxygen_bond_angstrom": 1.863, "share_of_its_oxygens_on_Si": 0.18, "share_of_its_oxygens_on_Hf": 0.65}}, "Si_O_Si_bridges": 42, "oxygens_on_one_Si": 12, "O_O_bonds": 0}, "structure_from_the_learned_potentials": {"cell_angstrom": [10.5, 10.5, 29.0], "elements": "O O Si O O O O Si O O O Si O O O Si O Si Si O O O O O O O Si O Si Si O O O Si O O Si O Si O Si O O O O Si O O Si O Si O O O O Si O O Si O O Si Si O O Si Si O Si Si O O O Hf O Hf O Hf Hf Hf Hf Hf O O O O O Hf O O O O O O O Hf O Hf O Hf O Hf O O Hf O Hf O Hf O O O Hf O O O O Hf O O O O O Hf O Hf Hf O O O Hf O Hf O O O O Hf O Hf O O O O Lu O Ti Lu O Ti O Ti Lu O O O O O O O O O O Ti Lu O", "tags": "0111011001111001111101001101100101010000011001100000110001111011000011011112221212222212111212112221222111221211112221221212112112111111222221211111111111111111111111", "positions_angstrom": [[8.967, 6.445, 8.271], [7.949, 7.669, 15.596], [2.86, 4.022, 11.802], [4.892, 6.521, 10.065], [9.405, 0.626, 8.158], [8.962, 6.396, 12.319], [9.369, 4.774, 10.383], [9.169, 3.607, 6.402], [5.308, 5.463, 5.444], [1.824, 0.435, 13.237], [8.222, 9.126, 12.201], [7.78, 7.569, 11.93], [3.598, 8.17, 11.838], [7.286, 8.563, 8.035], [1.901, 3.538, 7.684], [9.543, 7.972, 15.593], [10.4, 0.36, 10.787], [2.064, 4.378, 9.033], [9.45, 10.415, 9.6], [2.658, 9.806, 9.864], [4.008, 9.13, 7.524], [3.677, 4.627, 9.093], [6.119, 5.39, 7.876], [0.86, 5.498, 8.945], [5.821, 10.379, 11.451], [7.902, 0.127, 10.076], [3.455, 10.267, 8.52], [7.037, 4.624, 11.564], [2.272, 8.643, 10.886], [6.698, 5.622, 6.324], [3.082, 10.198, 5.362], [0.994, 8.507, 11.857], [2.336, 0.606, 7.696], [7.438, 0.001, 11.605], [7.866, 4.524, 5.977], [10.172, 8.127, 14.099], [9.377, 0.523, 6.531], [7.292, 7.122, 5.969], [1.704, 3.716, 6.082], [3.676, 7.601, 5.229], [1.979, 0.696, 6.101], [2.382, 7.252, 9.996], [6.546, 7.282, 12.9], [3.804, 6.419, 7.408], [4.608, 0.813, 9.042], [2.951, 1.514, 13.018], [5.989, 2.337, 10.766], [8.884, 2.026, 6.078], [8.414, 7.812, 8.946], [9.402, 3.874, 7.988], [4.685, 5.792, 8.6], [0.396, 0.261, 5.953], [1.958, 3.661, 10.494], [1.299, 5.58, 14.773], [2.661, 4.949, 5.519], [9.754, 5.168, 8.893], [0.123, 4.007, 5.72], [2.698, 5.691, 11.991], [5.966, 3.46, 11.938], [9.271, 3.814, 12.81], [7.641, 7.392, 10.334], [7.172, 8.71, 6.401], [8.618, 4.827, 11.778], [3.656, 1.35, 11.526], [8.358, 9.813, 6.032], [4.127, 9.036, 5.908], [3.829, 6.07, 5.826], [2.122, 2.226, 5.525], [3.583, 6.768, 11.004], [4.981, 1.051, 10.65], [5.762, 9.239, 5.735], [9.643, 8.796, 9.277], [9.196, 4.785, 17.938], [9.117, 5.963, 19.632], [9.074, 7.915, 18.644], [3.893, 9.453, 22.237], [0.392, 5.572, 23.717], [2.14, 1.617, 23.34], [0.065, 4.784, 16.191], [7.389, 4.209, 22.247], [5.629, 5.396, 19.634], [2.142, 6.869, 23.345], [9.131, 5.619, 21.765], [7.393, 8.017, 23.771], [9.129, 0.368, 21.753], [0.391, 8.015, 23.767], [3.721, 9.785, 20.094], [0.391, 4.206, 22.242], [7.584, 9.673, 20.114], [10.357, 6.891, 16.542], [2.357, 9.609, 18.103], [5.644, 8.339, 21.956], [1.637, 4.642, 17.784], [2.14, 5.618, 21.761], [9.735, 1.103, 14.561], [0.426, 3.011, 18.713], [7.388, 2.764, 23.769], [7.39, 9.455, 22.237], [9.138, 3.093, 21.953], [0.589, 8.418, 18.115], [9.14, 8.339, 21.953], [0.39, 9.454, 22.238], [7.385, 0.322, 23.711], [0.188, 2.718, 16.681], [8.348, 2.518, 14.05], [0.367, 9.536, 20.085], [9.137, 1.618, 23.339], [5.639, 3.092, 21.955], [1.966, 0.42, 19.644], [5.642, 5.621, 21.763], [3.78, 4.303, 20.059], [4.873, 1.861, 16.769], [9.557, 0.877, 16.555], [2.431, 2.184, 18.711], [3.892, 0.319, 23.71], [2.142, 3.089, 21.95], [0.391, 2.762, 23.762], [9.26, 0.46, 19.656], [5.638, 0.369, 21.751], [3.891, 8.014, 23.767], [0.307, 4.489, 20.085], [2.141, 8.339, 21.953], [6.902, 6.885, 19.122], [5.642, 6.868, 23.349], [6.068, 9.582, 14.856], [3.96, 3.376, 17.94], [5.639, 1.615, 23.34], [2.315, 3.072, 12.964], [7.517, 4.673, 20.164], [0.383, 0.322, 23.71], [7.612, 3.539, 17.23], [5.953, 3.599, 18.5], [2.313, 5.826, 19.452], [10.087, 9.323, 16.343], [5.495, 9.018, 17.941], [7.999, 10.224, 17.655], [7.388, 5.572, 23.727], [9.14, 6.869, 23.349], [3.888, 2.761, 23.769], [3.891, 4.206, 22.244], [2.138, 0.366, 21.757], [0.223, 0.357, 18.135], [3.891, 5.571, 23.719], [0.578, 6.894, 19.528], [10.423, 10.269, 12.819], [6.33, 2.99, 13.466], [4.945, 2.912, 15.191], [6.124, 0.145, 16.602], [4.242, 5.408, 17.926], [7.362, 8.64, 18.666], [4.783, 7.058, 15.282], [6.263, 7.838, 14.682], [0.663, 6.656, 13.013], [7.671, 1.789, 16.031], [4.109, 1.613, 14.136], [6.239, 4.04, 15.894], [8.851, 2.137, 18.476], [8.078, 1.094, 12.586], [0.332, 1.693, 20.236], [8.859, 4.096, 15.423], [3.981, 7.066, 19.84], [3.566, 3.862, 15.889], [2.415, 7.276, 17.796], [3.846, 8.556, 18.744], [3.214, 6.003, 16.133], [4.48, 4.068, 11.873]]}, "structure_after_r2SCAN": {"cell_angstrom": [10.5, 10.5, 29.0], "elements": "O O Si O O O O Si O O O Si O O O Si O Si Si O O O O O O O Si O Si Si O O O Si O O Si O Si O Si O O O O Si O O Si O Si O O O O Si O O Si O O Si Si O O Si Si O Si Si O O O Hf O Hf O Hf Hf Hf Hf Hf O O O O O Hf O O O O O O O Hf O Hf O Hf O Hf O O Hf O Hf O Hf O O O Hf O O O O Hf O O O O O Hf O Hf Hf O O O Hf O Hf O O O O Hf O Hf O O O O Lu O Ti Lu O Ti O Ti Lu O O O O O O O O O O Ti Lu O", "tags": "0111011001111001111101001101100101010000011001100000110001111011000011011112221212222212111212112221222111221211112221221212112112111111222221211111111111111111111111", "positions_angstrom": [[8.967, 6.445, 8.271], [7.853, 7.728, 15.437], [2.837, 4.036, 11.783], [4.877, 6.535, 10.055], [9.405, 0.626, 8.158], [8.856, 6.427, 12.319], [9.407, 4.828, 10.402], [9.169, 3.607, 6.402], [5.308, 5.463, 5.444], [1.813, 0.465, 13.239], [8.134, 9.13, 12.199], [7.68, 7.585, 11.903], [3.575, 8.176, 11.831], [7.286, 8.563, 8.035], [1.901, 3.538, 7.684], [9.435, 8.064, 15.5], [10.358, 0.394, 10.785], [2.058, 4.373, 9.032], [9.422, 10.421, 9.602], [2.657, 9.829, 9.865], [4.008, 9.13, 7.524], [3.668, 4.632, 9.093], [6.119, 5.39, 7.876], [0.86, 5.498, 8.945], [5.771, 10.378, 11.426], [7.868, 0.11, 10.061], [3.455, 10.267, 8.52], [7.007, 4.645, 11.448], [2.266, 8.659, 10.872], [6.698, 5.622, 6.324], [3.082, 10.198, 5.362], [0.974, 8.555, 11.82], [2.336, 0.606, 7.696], [7.383, 0.008, 11.588], [7.866, 4.524, 5.977], [10.113, 8.213, 14.025], [9.377, 0.523, 6.531], [7.292, 7.122, 5.969], [1.704, 3.716, 6.082], [3.676, 7.601, 5.229], [1.979, 0.696, 6.101], [2.376, 7.279, 9.969], [6.403, 7.28, 12.803], [3.804, 6.419, 7.408], [4.608, 0.813, 9.042], [2.957, 1.529, 13.026], [5.955, 2.353, 10.728], [8.884, 2.026, 6.078], [8.414, 7.812, 8.946], [9.402, 3.874, 7.988], [4.685, 5.792, 8.6], [0.396, 0.261, 5.953], [1.938, 3.644, 10.484], [1.161, 5.679, 14.695], [2.661, 4.949, 5.519], [9.754, 5.168, 8.893], [0.123, 4.007, 5.72], [2.654, 5.702, 11.954], [5.931, 3.501, 11.868], [9.22, 3.86, 12.783], [7.61, 7.394, 10.307], [7.172, 8.71, 6.401], [8.569, 4.86, 11.746], [3.636, 1.384, 11.52], [8.358, 9.813, 6.032], [4.127, 9.036, 5.908], [3.829, 6.07, 5.826], [2.122, 2.226, 5.525], [3.562, 6.779, 10.989], [4.953, 1.065, 10.642], [5.762, 9.239, 5.735], [9.636, 8.8, 9.289], [9.053, 4.904, 17.856], [8.979, 6.116, 19.544], [8.911, 8.068, 18.567], [3.736, 9.649, 22.145], [0.235, 5.768, 23.625], [1.983, 1.812, 23.249], [-0.086, 4.888, 16.116], [7.232, 4.405, 22.155], [5.478, 5.584, 19.535], [1.984, 7.064, 23.253], [8.974, 5.815, 21.674], [7.236, 8.213, 23.68], [8.972, 0.564, 21.662], [0.234, 8.21, 23.676], [3.567, 9.972, 20.0], [0.234, 4.402, 22.151], [7.429, 9.847, 20.006], [10.221, 6.995, 16.47], [2.19, 9.777, 18.021], [5.487, 8.534, 21.865], [1.475, 4.788, 17.695], [1.983, 5.814, 21.67], [9.664, 1.184, 14.495], [0.265, 3.176, 18.632], [7.232, 2.96, 23.678], [7.234, 9.651, 22.146], [8.98, 3.288, 21.862], [0.434, 8.572, 18.037], [8.983, 8.534, 21.862], [0.233, 9.65, 22.147], [7.228, 0.518, 23.62], [0.035, 2.825, 16.616], [8.254, 2.572, 13.994], [0.207, 9.712, 20.008], [8.98, 1.814, 23.248], [5.482, 3.288, 21.864], [1.807, 0.587, 19.558], [5.485, 5.817, 21.672], [3.622, 4.477, 19.964], [4.756, 2.036, 16.732], [9.407, 0.97, 16.479], [2.27, 2.345, 18.628], [3.735, 0.515, 23.618], [1.986, 3.285, 21.859], [0.234, 2.958, 23.671], [9.104, 0.622, 19.593], [5.481, 0.565, 21.66], [3.734, 8.209, 23.676], [0.134, 4.665, 19.994], [1.984, 8.535, 21.861], [6.701, 7.05, 18.928], [5.486, 7.064, 23.258], [5.956, 9.622, 14.717], [3.808, 3.535, 17.88], [5.482, 1.811, 23.248], [2.338, 3.096, 12.975], [7.369, 4.876, 20.07], [0.226, 0.517, 23.618], [7.471, 3.66, 17.159], [5.809, 3.801, 18.414], [2.162, 6.001, 19.362], [9.945, 9.426, 16.248], [5.308, 9.206, 17.82], [7.796, 10.306, 17.473], [7.231, 5.768, 23.636], [8.983, 7.065, 23.258], [3.731, 2.957, 23.678], [3.734, 4.401, 22.152], [1.981, 0.562, 21.666], [0.045, 0.476, 18.056], [3.734, 5.767, 23.627], [0.435, 7.069, 19.448], [10.394, 10.318, 12.823], [6.274, 3.075, 13.402], [4.811, 3.069, 15.138], [5.936, 0.265, 16.424], [4.06, 5.566, 17.838], [7.2, 8.808, 18.555], [4.669, 7.121, 15.208], [6.14, 7.883, 14.576], [0.562, 6.714, 12.936], [7.529, 1.897, 15.913], [4.124, 1.605, 14.136], [6.104, 4.17, 15.798], [8.659, 2.248, 18.364], [7.986, 1.129, 12.548], [0.164, 1.86, 20.138], [8.712, 4.194, 15.36], [3.816, 7.244, 19.743], [3.42, 4.002, 15.816], [2.256, 7.44, 17.699], [3.682, 8.739, 18.65], [3.038, 6.152, 16.062], [4.453, 4.122, 11.81]]}, "run_times": ["melt and quench of 2 cells with the learned potential PET-MAD, 64 runs (166 atoms): 2,174 to 5,168 s each on 4 vCPUs (AMD EPYC, Intel Xeon).", "r²SCAN relaxation, 128 runs (166 atoms): 127 to 1,199 s each on 16 vCPUs (AMD EPYC, Intel Xeon).", "HSE06 single point, 3 runs (166 atoms): 508 to 997 s each on 16 vCPUs (AMD EPYC, Intel Xeon)."]}